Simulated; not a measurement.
{"formula": "TiMn2GaC2", "space_group": "P6_3/mmc", "property": "relaxed structure and formation energy", "method": {"name": "r²SCAN", "program": "dft", "known_error": "On magnetic metals in our tests, it missed measured formation enthalpies by 0.08 eV per atom and volumes by 2% on average. Its competing phases and elements may have used any of our builds. Put on one zero, their energies agreed within 0.13 meV per atom in nine of ten, but about one magnetic run in fifty ended in another state."}, "notes": ["A learned potential took the relaxation's first steps, and DFT finished it. No distortion of lower symmetry was looked for, except any that an order of spins or orbitals brings, so the crystal may be unstable against one.", "The hull is built from a list of measured and predicted phases of these elements, in the same method. Most of those were relaxed by a learned potential and then loosely by DFT, which in a few left the potential's cell as it was.", "In our tests the cohesive energies of 22 transition metals missed by 0.4 eV per atom on average, and a compound carries its elements' errors in proportion.", "The states at the Fermi level are averaged over about 0.1 eV.", "Our list of phases has no other structure of this formula, so none was compared.", "r²SCAN can give a metal moments that are too large, or that the real one lacks, and can choose the wrong order."], "structure": {"cell": {"a": 2.962, "c": 17.343}, "sites": [["Ti", "2a", 0, 0, 0], ["Mn", "4f", "1/3", "2/3", 0.1317], ["Ga", "2b", 0, 0, 0.25], ["C", "4f", "1/3", "2/3", 0.5761]], "relaxed_in": "r²SCAN", "before_relaxation": {"source": "a calculated one, made by putting other elements into a structure from the Materials Project or the Crystallography Open Database and relaxing it with the learned potential PET-OMat", "space_group": "P6_3/mmc", "cell": {"a": 2.943, "c": 17.427}, "sites": [["Ti", "2a", 0, 0, 0], ["Mn", "4f", "1/3", "2/3", 0.131], ["Ga", "2b", 0, 0, 0.25], ["C", "4f", "1/3", "2/3", 0.5773]]}}, "values": {"formation_energy_eV_per_atom": -0.443, "energy_above_hull_meV_per_atom": 0, "cohesive_energy_eV_per_atom": 5.31, "band_gap_eV": 0.0, "states_at_fermi_level_per_eV_per_atom": 0.4, "unenhanced_sommerfeld_coefficient_mJ_per_K2_per_mol_of_atoms": 0.94, "density_g_per_cm3": 6.34, "volume_Å3_per_atom": 10.98, "magnetic_order": "antiferromagnetic", "kind_of_order_is_decided_in_this_method": true, "net_moment_μB_per_formula_unit": 0.0, "dimensions_of_bonding": 3, "is_polar": false, "nearest_neighbours_Å": {"Mn–C": 1.96, "Ti–C": 2.16, "Mn–Ga": 2.67}, "neighbours": {"Ti": "6 C at 2.16 Å, 6 Mn at 2.85 Å and 6 Ti at 2.96 Å [TiC₆ octahedron, angles 87 to 93°]", "Mn": "3 C at 1.96 Å, 3 Ga at 2.67 Å, 3 Ti at 2.85 Å and 6 Mn at 2.96 Å", "Ga": "6 Mn at 2.67 Å and 6 Ga at 2.96 Å [anticuboctahedron]", "C": "3 Mn at 1.96 Å and 3 Ti at 2.16 Å [CMn₃Ti₃ octahedron, angles 87 to 98°]"}, "lowest_mixture_of_other_formulas": [{"formula": "Mn2GaC", "space_group": "P6_3/mmc", "share_of_atoms": 0.667, "formation_energy_eV_per_atom": -0.173, "structure_is_by_analogy": true}, {"formula": "TiC", "space_group": "Fm-3m", "share_of_atoms": 0.333, "formation_energy_eV_per_atom": -0.98, "structure_is_from": "the Materials Project"}], "energy_above_that_mixture_meV_per_atom": -1}, "notes_on_the_results": {"notes": ["Through its 6 C, Ti shares edges with 6 Ti and 6 Mn, and corners with 6 Mn. Through its 3 C, Mn shares edges with 3 Ti, and corners with 3 Ti and 6 Mn (Mn–C–Mn 98°). That count leaves out Ga.", "The formation energy is relative to ω-Ti (lower in r²SCAN than its usual form), antiferromagnetic δ-Mn (lower in r²SCAN than its usual form), α-Ga and graphite."]}, "run_times": {"relaxation_and_ground_state": ["r²SCAN single point, 9 runs (12 atoms): from 11 s (507 k-points, light settings) to 28 s (507 k-points, spin-polarised, light settings) on 4 vCPUs (AMD EPYC), summing to 3.1 min.", "r²SCAN single point, 11 runs (spin-polarised): from 8 s (12 atoms, 507 k-points, light settings) to 29 s (24 atoms, 294 k-points, light settings) on 16 vCPUs (AMD EPYC), summing to 3.2 min.", "r²SCAN relaxation, 3 runs (spin-polarised): from 16 s (12 atoms, 507 k-points, 7 steps) to 25 s (24 atoms, 168 k-points, 6 steps) on 16 vCPUs (AMD EPYC), summing to 57 s.", "r²SCAN single point with band energies (12 atoms, 867 k-points, bands at 203 k-points, spin-polarised): 19 s on 16 vCPUs (AMD EPYC).", "Together these used 84 vCPU-minutes."]}}